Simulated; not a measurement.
{"series": "On CuCl₂(001), one Cu atom takes one NH₂ after another", "what_changes": "their number", "about": "These values are gathered from the members' own records, and the series may have further members that aren't given here. A pair of members is compared in the methods that have both. The methods disagree on it if two put it in opposite orders, each by more than any stated margin, and it's otherwise too close to tell if one is within that margin. Signs are counted likewise. A percentage is null where the mean size is within the margin. Agreement between methods doesn't show that they're right.", "quantities": [{"quantity": "the energy to take up the last ligand from its acid, in eV", "methods_and_checks": ["A model of a step in thermal atomic layer etching. Materials and reagents are varied systematically, so this pair needn't be a known or workable etch. Each value is the energy of its equation's right side less the left, so a large positive one is a very unfavourable step. What isn't in square brackets is a gas. Each gas is the one written molecule, though some would condense or form dimers, as those of Al and Ga do strongly. Plane-wave PAW DFT, with no zero-point terms. Learned potentials proposed the structures, r²SCAN+rVV10 converged them, and any other method is a single point on those. RPBE has no dispersion term, so can put a state that dispersion binds, as it does a large adsorbed molecule, far too high. This sort missed our check against the temperatures at which chlorosilanes and TiCl₄ begin to etch fluoride powders, which tests only an order. Over 17 cases, the energy of an atom's whole removal from one flat face in r²SCAN+rVV10 put 28 of 38 like pairs (74%) in the measured order, where the mark was 75% and chance gives 50%. Those cases rest on seven slabs, and no other ligand or sort of surface was tested. With two or more ligands on the atom, one search alone can miss a far lower form. "], "members": [{"member": "1", "note": "[surface] + NH₃ → [Cu with 1 NH₂] + HCl. With 1 NH₂, 1 NH₂ lies under the surface, and no way there was calculated. So that state's energy isn't that of binding on top. RPBE and rev-vdW-DF2 are less sure here.", "r²SCAN+rVV10": 0.53, "HSE06-D3(BJ)": 0.59, "rev-vdW-DF2": 0.44, "RPBE": 0.44}, {"member": "2", "note": "[Cu with 1 NH₂] + NH₃ → [Cu with 2 NH₂] + HCl. With 1 NH₂, 1 NH₂ lies under the surface, and no way there was calculated. So that state's energy isn't that of binding on top. In r²SCAN+rVV10 another spin of the surface lies within 0.3 eV, which the other methods didn't calculate and may prefer. With 2 NH₂, 1 NH₂ lies under the surface, and no way there was calculated. So that state's energy isn't that of binding on top. In the surface with 2 NH₂ on its Cu atom and 2 Cl fewer, the gap has all but closed in r²SCAN+rVV10, and the methods can differ much over that. HSE06-D3(BJ), RPBE and rev-vdW-DF2 are less sure here. Its own record lists a doubt.", "r²SCAN+rVV10": 0.61, "HSE06-D3(BJ)": 0.66, "RPBE": 0.44}]}, {"quantity": "the energy for the atom to leave with its ligands, in eV", "methods_and_checks": ["A model of a step in thermal atomic layer etching. Materials and reagents are varied systematically, so this pair needn't be a known or workable etch. Each value is the energy of its equation's right side less the left, so a large positive one is a very unfavourable step. What isn't in square brackets is a gas. Each gas is the one written molecule, though some would condense or form dimers, as those of Al and Ga do strongly. Plane-wave PAW DFT, with no zero-point terms. Learned potentials proposed the structures, r²SCAN+rVV10 converged them, and any other method is a single point on those. RPBE has no dispersion term, so can put a state that dispersion binds, as it does a large adsorbed molecule, far too high. This sort missed our check against the temperatures at which chlorosilanes and TiCl₄ begin to etch fluoride powders, which tests only an order. Over 17 cases, the energy of an atom's whole removal from one flat face in r²SCAN+rVV10 put 28 of 38 like pairs (74%) in the measured order, where the mark was 75% and chance gives 50%. Those cases rest on seven slabs, and no other ligand or sort of surface was tested. With two or more ligands on the atom, one search alone can miss a far lower form. "], "members": [{"member": "1", "note": "[Cu with 1 NH₂] → [vacancy] + CuCl(NH₂). With 1 NH₂, 1 NH₂ lies under the surface, and no way there was calculated. So that state's energy isn't that of binding on top. HSE06-D3(BJ), RPBE and rev-vdW-DF2 are less sure here.", "r²SCAN+rVV10": 3.52, "HSE06-D3(BJ)": 3.66, "rev-vdW-DF2": 2.78, "RPBE": 1.29}, {"member": "2", "note": "[Cu with 2 NH₂] → [vacancy] + Cu(NH₂)₂. In r²SCAN+rVV10 another spin of the surface lies within 0.3 eV, which the other methods didn't calculate and may prefer. With 2 NH₂, 1 NH₂ lies under the surface, and no way there was calculated. So that state's energy isn't that of binding on top. In the surface with 2 NH₂ on its Cu atom and 2 Cl fewer, the gap has all but closed in r²SCAN+rVV10, and the methods can differ much over that. HSE06-D3(BJ), RPBE and rev-vdW-DF2 are less sure here. Its own record lists a doubt.", "r²SCAN+rVV10": 3.9, "HSE06-D3(BJ)": 4.07, "rev-vdW-DF2": 3.21, "RPBE": 1.8}], "agreement": {"margin": 0.03, "all methods but RPBE": {"on_each_member's_sign": {"agree": 2, "disagree": 0}, "on_each_pair's_order": {"agree": 1, "disagree": 0}}, "all methods": {"on_each_member's_sign": {"agree": 2, "disagree": 0}, "on_each_pair's_order": {"agree": 1, "disagree": 0}}, "HSE06-D3(BJ) against r²SCAN+rVV10": {"on_each_member's_sign": {"agree": 2, "disagree": 0}, "on_each_pair's_order": {"agree": 1, "disagree": 0}, "mean_difference": 0.155, "mean_absolute_difference_as_percent_of_the_mean_size": 4.2, "mean_absolute_difference_in_changes_between_members_as_percent_of_their_mean_size": 7.9}, "rev-vdW-DF2 against r²SCAN+rVV10": {"on_each_member's_sign": {"agree": 2, "disagree": 0}, "on_each_pair's_order": {"agree": 1, "disagree": 0}, "mean_difference": -0.715, "mean_absolute_difference_as_percent_of_the_mean_size": 19.3, "mean_absolute_difference_in_changes_between_members_as_percent_of_their_mean_size": 13.2}, "RPBE against r²SCAN+rVV10": {"on_each_member's_sign": {"agree": 2, "disagree": 0}, "on_each_pair's_order": {"agree": 1, "disagree": 0}, "mean_difference": -2.17, "mean_absolute_difference_as_percent_of_the_mean_size": 58.4, "mean_absolute_difference_in_changes_between_members_as_percent_of_their_mean_size": 34.2}}}, {"quantity": "the energy of the whole removal from this site, in eV", "methods_and_checks": ["A model of a step in thermal atomic layer etching. Materials and reagents are varied systematically, so this pair needn't be a known or workable etch. Each value is the energy of its equation's right side less the left, so a large positive one is a very unfavourable step. What isn't in square brackets is a gas. Each gas is the one written molecule, though some would condense or form dimers, as those of Al and Ga do strongly. Plane-wave PAW DFT, with no zero-point terms. Learned potentials proposed the structures, r²SCAN+rVV10 converged them, and any other method is a single point on those. RPBE has no dispersion term, so can put a state that dispersion binds, as it does a large adsorbed molecule, far too high. This sort missed our check against the temperatures at which chlorosilanes and TiCl₄ begin to etch fluoride powders, which tests only an order. Over 17 cases, the energy of an atom's whole removal from one flat face in r²SCAN+rVV10 put 28 of 38 like pairs (74%) in the measured order, where the mark was 75% and chance gives 50%. Those cases rest on seven slabs, and no other ligand or sort of surface was tested. With two or more ligands on the atom, one search alone can miss a far lower form. "], "members": [{"member": "1", "note": "[surface] + NH₃ → [vacancy] + CuCl(NH₂) + HCl. HSE06-D3(BJ), RPBE and rev-vdW-DF2 are less sure here.", "r²SCAN+rVV10": 4.05, "HSE06-D3(BJ)": 4.25, "rev-vdW-DF2": 3.22, "RPBE": 1.73}, {"member": "2", "note": "[surface] + 2 NH₃ → [vacancy] + Cu(NH₂)₂ + 2 HCl. HSE06-D3(BJ), RPBE and rev-vdW-DF2 are less sure here. Its own record lists a doubt.", "r²SCAN+rVV10": 5.05, "HSE06-D3(BJ)": 5.32, "rev-vdW-DF2": 4.11, "RPBE": 2.67}], "agreement": {"margin": 0.03, "all methods but RPBE": {"on_each_member's_sign": {"agree": 2, "disagree": 0}, "on_each_pair's_order": {"agree": 1, "disagree": 0}}, "all methods": {"on_each_member's_sign": {"agree": 2, "disagree": 0}, "on_each_pair's_order": {"agree": 1, "disagree": 0}}, "HSE06-D3(BJ) against r²SCAN+rVV10": {"on_each_member's_sign": {"agree": 2, "disagree": 0}, "on_each_pair's_order": {"agree": 1, "disagree": 0}, "mean_difference": 0.235, "mean_absolute_difference_as_percent_of_the_mean_size": 5.2, "mean_absolute_difference_in_changes_between_members_as_percent_of_their_mean_size": 7.0}, "rev-vdW-DF2 against r²SCAN+rVV10": {"on_each_member's_sign": {"agree": 2, "disagree": 0}, "on_each_pair's_order": {"agree": 1, "disagree": 0}, "mean_difference": -0.885, "mean_absolute_difference_as_percent_of_the_mean_size": 19.5, "mean_absolute_difference_in_changes_between_members_as_percent_of_their_mean_size": 11.0}, "RPBE against r²SCAN+rVV10": {"on_each_member's_sign": {"agree": 2, "disagree": 0}, "on_each_pair's_order": {"agree": 1, "disagree": 0}, "mean_difference": -2.35, "mean_absolute_difference_as_percent_of_the_mean_size": 51.6, "mean_absolute_difference_in_changes_between_members_as_percent_of_their_mean_size": 6.0}}}, {"quantity": "the energy of the whole removal from the bulk crystal, in eV", "methods_and_checks": ["A model of a step in thermal atomic layer etching. Materials and reagents are varied systematically, so this pair needn't be a known or workable etch. Each value is the energy of its equation's right side less the left, so a large positive one is a very unfavourable step. What isn't in square brackets is a gas. Each gas is the one written molecule, though some would condense or form dimers, as those of Al and Ga do strongly. Plane-wave PAW DFT, with no zero-point terms. Learned potentials proposed the structures, r²SCAN+rVV10 converged them, and any other method is a single point on those. RPBE has no dispersion term, so can put a state that dispersion binds, as it does a large adsorbed molecule, far too high. This sort missed our check against the temperatures at which chlorosilanes and TiCl₄ begin to etch fluoride powders, which tests only an order. Over 17 cases, the energy of an atom's whole removal from one flat face in r²SCAN+rVV10 put 28 of 38 like pairs (74%) in the measured order, where the mark was 75% and chance gives 50%. Those cases rest on seven slabs, and no other ligand or sort of surface was tested. With two or more ligands on the atom, one search alone can miss a far lower form. "], "members": [{"member": "1", "note": "[Cu's share of the crystal] + NH₃ → CuCl(NH₂) + HCl.", "r²SCAN+rVV10": 2.49, "HSE06-D3(BJ)": 2.65, "rev-vdW-DF2": 1.99, "RPBE": 1.0}, {"member": "2", "note": "[Cu's share of the crystal] + 2 NH₃ → Cu(NH₂)₂ + 2 HCl. Its own record lists a doubt.", "r²SCAN+rVV10": 3.49, "HSE06-D3(BJ)": 3.72, "rev-vdW-DF2": 2.88, "RPBE": 1.95}], "agreement": {"margin": 0.03, "all methods but RPBE": {"on_each_member's_sign": {"agree": 2, "disagree": 0}, "on_each_pair's_order": {"agree": 1, "disagree": 0}}, "all methods": {"on_each_member's_sign": {"agree": 2, "disagree": 0}, "on_each_pair's_order": {"agree": 1, "disagree": 0}}, "HSE06-D3(BJ) against r²SCAN+rVV10": {"on_each_member's_sign": {"agree": 2, "disagree": 0}, "on_each_pair's_order": {"agree": 1, "disagree": 0}, "mean_difference": 0.195, "mean_absolute_difference_as_percent_of_the_mean_size": 6.5, "mean_absolute_difference_in_changes_between_members_as_percent_of_their_mean_size": 7.0}, "rev-vdW-DF2 against r²SCAN+rVV10": {"on_each_member's_sign": {"agree": 2, "disagree": 0}, "on_each_pair's_order": {"agree": 1, "disagree": 0}, "mean_difference": -0.555, "mean_absolute_difference_as_percent_of_the_mean_size": 18.6, "mean_absolute_difference_in_changes_between_members_as_percent_of_their_mean_size": 11.0}, "RPBE against r²SCAN+rVV10": {"on_each_member's_sign": {"agree": 2, "disagree": 0}, "on_each_pair's_order": {"agree": 1, "disagree": 0}, "mean_difference": -1.52, "mean_absolute_difference_as_percent_of_the_mean_size": 50.7, "mean_absolute_difference_in_changes_between_members_as_percent_of_their_mean_size": 5.0}}}]}